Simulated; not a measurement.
{"formula": "Rb2PtSb2", "space_group": "Cmcm", "property": "electric field gradients and quadrupole couplings", "method": {"name": "r²SCAN+rVV10", "program": "dft", "known_error": "In our tests on 74 crystals, 83 quadrupole couplings of various elements lay typically 10% from the measured ones, and within 25% four times in five, though small ones can be far off."}, "notes": ["The gradients are for atoms at rest. Vzz is the tensor's principal value of largest size. A coupling is the size of eQVzz/h, for the isotope's tabulated quadrupole moment Q (Stone, IAEA, INDC(NDS)-0833, 2021). A site's number counts its element's sites in the structure's order.", "Spin–orbit coupling is left out, which can move the gradients at and beside Pt and Sb. In our tests it moved some heavy elements' by next to nothing, and Bi's in Bi₂Se₃ by over half.", "The remaining notes are on the crystal's structure and ground state.", "Without spin–orbit coupling, a narrow gap in r²SCAN+rVV10 of a compound of Sb, Te, Hg or Tl can be too wide as well as too narrow."], "values": {"sites": {"Rb1": {"Vzz_1e21_V_per_m2": 5.45, "asymmetry": 0.66, "isotope": "87Rb", "quadrupole_coupling_size_MHz": 17.6, "highest_NQR_line_MHz": 9.42}, "Rb2": {"Vzz_1e21_V_per_m2": 0.95, "asymmetry": 0.28, "isotope": "87Rb", "quadrupole_coupling_size_MHz": 3.07, "highest_NQR_line_MHz": 1.55}, "Pt": {"Vzz_1e21_V_per_m2": null}, "Sb": {"Vzz_1e21_V_per_m2": 22.6, "asymmetry": 0.21, "Vzz_axis": "at 72° to its shortest bond (to Pt)", "isotope": "121Sb", "quadrupole_coupling_size_MHz": 297, "highest_NQR_line_MHz": 88.2}}}, "structure": {"cell": {"a": 7.169, "b": 14.69, "c": 6.63}, "sites": [["Rb", "4c", 0, 0.1962, 0.25], ["Rb", "4c", 0, 0.5994, 0.25], ["Pt", "4a", 0, 0, 0], ["Sb", "8g", 0.196, 0.8951, 0.25]], "relaxed_in": "r²SCAN+rVV10", "starting_structure": "a calculated one from the Alexandria database"}, "ground_state": {"method": "r²SCAN+rVV10", "program": "dft", "energy_above_hull_meV_per_atom": 0, "magnetic_order": "none"}, "notes_on_the_results": {"notes": ["In 10²¹ V/m², Vzz comes out as +14.1 (asymmetry 0.27) at Pt. That isn't given as a value, since it's what is left of large parts that cancel, on which our codes have disagreed.", "By Löwdin's projections, Sb's p orbital along the axis of Vzz holds 1.07 electrons, and the two across it 1.37 each on average. These counts move charge from anions to cations, so they compare only between sites with like neighbours, and to about 0.03 electron. In our tests such counts followed large changes of a gradient, but not always those of about 10%."]}, "run_times": {"this_property": ["r²SCAN+rVV10 single point with electric field gradients (10 atoms, 120 k-points): 25 s on 4 vCPUs (Intel Xeon).", "r²SCAN+rVV10 single point (10 atoms, 120 k-points): 39 s on 4 vCPUs (Intel Xeon).", "Together these used 4.3 vCPU-minutes."]}}